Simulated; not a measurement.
{"formula": "Ca5As3H", "space_group": "P6_3/mcm", "property": "band gap", "method": {"name": "HSE06, without phonons or spin–orbit coupling, but for the values that name the coupling", "program": "dft", "known_error": "In our tests on 150 semiconductors to which it gave 1 to 4 eV, HSE06 missed the measured gap by 0.3 eV on average, and was up to about 1 eV too narrow in ionic ones."}, "notes": ["HSE06's band edges were sought on its k-mesh, at points where the ground state's bands lie at or near their edges, and where its own levels pointed to a narrower gap. So a place that symmetry doesn't fix is usually taken from those bands, and is only rough.", "Coordinates of k are in the reciprocal axes of the conventional cell."], "values": {"band_gap_eV": 1.09, "gap_type": "indirect", "valence_top_at": "Γ", "conduction_bottom_at": "near k = (0.29, 0.29, 0)", "least_direct_gap_eV": 1.15, "least_direct_gap_at": "Γ", "band_gap_with_spin_orbit_eV": 1.09}, "structure": {"cell": {"a": 8.441, "c": 6.655}, "sites": [["Ca", "4d", "1/3", "2/3", 0], ["Ca", "6g", 0.2476, 0, 0.25], ["As", "6g", 0.6094, 0, 0.25], ["H", "2b", 0, 0, 0]], "relaxed_in": "r²SCAN", "starting_structure": "a calculated one from the Open Quantum Materials Database"}, "ground_state": {"method": "r²SCAN", "program": "dft", "energy_above_hull_meV_per_atom": 0, "band_gap_eV": 0.83, "magnetic_order": "none"}, "notes_on_the_results": {"notes": ["Spin–orbit coupling doesn't change the gap in r²SCAN on this structure, and so is taken not to change HSE06's."]}, "run_times": {"this_property": ["HSE06 single point with band energies (18 atoms, 4×4×4 k-mesh, bands at 2 k-points): 39 s on 16 vCPUs (AMD EPYC).", "r²SCAN+SOC single point with band energies (18 atoms, 4×4×4 k-mesh, with a search for the band edges over many further k-points): 26 s on 16 vCPUs (Intel Xeon).", "Together these used 17 vCPU-minutes.", "Of these, the runs added for a study of the band edges with spin–orbit coupling (methods run: r²SCAN+SOC) used 6.9 vCPU-minutes.", "A calculation may also rest on runs that weren't added for it."]}}